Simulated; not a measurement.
{"property": "formation energy and charge levels of a defect in a 2D semiconductor or insulator", "host": "monolayer MoS₂ (2H)", "formula": "MoS2", "defect": "Br on a site of S", "symbol": "Br_S", "series": ["Atoms on a site of S, in monolayer MoS₂, with what is put in changing", "Monolayers with Br on the site of an anion, with the host changing", "Br_S in monolayer MoS₂, with the biaxial strain changing"], "method": "Plane-wave PAW DFT in our DFT code, on a free-standing monolayer that repeats only in its plane, with no symmetry and no vibrations. r²SCAN+rVV10 made 57 rough relaxations in a cell of 48 sites at one k-point, from different sites, remade bonds, random moves and net spins, and from the lowest neutral shapes among 120 relaxations in the learned potential PET-MAD and in another. r²SCAN+rVV10 relaxed the lowest few at each charge in the main cell of 108 sites at Γ, and HSE06, which has no dispersion here, relaxed the lowest few of those, and each charge's shape at the next. r²SCAN+rVV10 also tried HSE06's lowest. rev-vdW-DF2 relaxed only r²SCAN+rVV10's lowest, or failing that HSE06's. Each of these three functionals has its own lattice, which is held. Forces were brought under 0.025 eV/Å. The charges from −2 to +2 were tried. The screened hybrid is a single point on HSE06's structure. It is r²SCAN with a share of exact exchange that follows the sheet's calculated screening, from 6% at short range to 100% at long range. Spin–orbit coupling is only in the values that name it, which are single points with any moment along the normal. Each listed charge's lowest state in the main cell was tested by our DFT code's search for lower electronic states. A charged cell is corrected to a lone defect by our own form of the dielectric-slab correction (after Komsa and others, Phys. Rev. X 4, 031044), with r²SCAN+rVV10's static polarisabilities and the far atoms' potentials.", "lab_check_and_known_error": "This kind missed its lab check for levels, sites and ionisation energies, and passed it for the type of doping. The levels were measured by tunnelling in Mo and W dichalcogenides on substrates, while these sheets are free, and are themselves uncertain by 0.1 to 0.35 eV. With spin–orbit shifts added, HSE06's one-electron levels missed 21 measured depths by 0.30 eV on average (14% of the gap, against a mark of 10%), mostly by being shallower, and ordered 87% of clearly different pairs rightly. Its charge transition levels missed 12 by 0.29 eV (15%), the screened hybrid's by 0.27 (14%), and both ordered only 55% rightly. HSE06 had the measured type of doping in 24 of 26 cases, and the site, shape or spin in 10 of 14, some of them measured on thicker crystals, and two hosts' ionisation energies missed by 3% on average. Before doubtful measurements were set aside those were 25 of 29, 10 of 15 and, for three hosts, 6%. No formation energy was checked against a measurement. In r²SCAN+rVV10, and mostly in Mo and W dichalcogenides, a cell about twice as large moved formation energies and levels by 0.02 eV on average (under 1% of the mean energy or gap), though a shallow carrier's can move by 0.2. In that functional VASP repeated 49 formation energies to 0.02 eV on average (0.7% of their mean size), and 99 levels to under 0.01 eV (0.3% of the gap). In 59 cases from across this kind, a search with three times the starts found an HSE06 state that was over 0.1 eV lower (4% of a typical gap) at 10 of 195 charges, by up to 0.85 eV, though at none in a Mo or W dichalcogenide.", "definitions": "A defect counts as named while its guests stay near their sites and no other atom leaves its own by most of a bond. Other defects of the same atoms, such as swaps, weren't searched in full. Charge transition levels are thermodynamic, between the lowest shapes and spins found at each charge, and include the weakly screened energy of charging a sheet in vacuum. Of the band gaps, only the screened hybrid's and G₀W₀'s have that energy too, so a level just beyond another method's edge (a negative depth) can be inside a free sheet's gap. The screened hybrid's depths can be a few tenths of an eV too large, as its gap is mostly wider than G₀W₀'s and lacks spin–orbit coupling. A substrate or a dielectric would narrow the gap, and make donors and acceptors shallower. A carrier spreads over the cell if its mean weight on the outer half of the atoms is over 60% of that on all. A charge that is only such a carrier isn't counted, and a method that doesn't hold a charge has no value for its levels. A defect that is positive at mid-gap acts as a donor, and one that is negative as an acceptor, while a neutral one may still be a deep trap. There two charges are given where a level lies within 0.1 eV, and a neutral defect's spread carrier counts as given up. The screening length is 2π times the in-plane polarisability. One-electron levels are Kohn–Sham eigenvalues above that method's valence band, aligned by the far atoms with no charge correction. They're among the ten bands on either side of the last filled one, less those that spread over the cell. Without spin or spin–orbit coupling each holds two electrons. HSE06's solid reservoirs have r²SCAN+rVV10's cells, which are scaled to its own minimum unless they hold layers, chains or molecules. In a limit that is rich in one of the host's elements, the monolayer sets the other's, and no further compound is considered. A method in which the monolayer is unstable against its elements has no such limits. Heights count from the bent sheet, and nearest atoms are in Å from the defect's middle, with z along the normal. Moments are Hirshfeld's. A small v is a vacancy.", "notes": ["At the charge +2, r²SCAN+rVV10 didn't hold a further hole at the defect.", "At the charge -2 an atom drifted away from the sheet in at least one method, so the levels and the stable charges leave it out."], "host_values": {"lattice_constants_Å": {"HSE06": [3.15], "r²SCAN+rVV10": [3.172], "rev-vdW-DF2": [3.17]}, "bonds_in_HSE06_Å": {"Mo–S": [2.39]}, "band_gap_eV": {"HSE06": 2.22, "screened hybrid": 2.75, "r²SCAN+rVV10": 1.77, "rev-vdW-DF2": 1.73, "r²SCAN+rVV10 with spin–orbit coupling": 1.73, "G₀W₀ from r²SCAN, on HSE06's structure": 2.49}, "valence_band_from_the_vacuum_eV": {"HSE06": -6.38, "screened hybrid": -6.66, "r²SCAN+rVV10": -6.16, "rev-vdW-DF2": -6.16, "r²SCAN+rVV10 with spin–orbit coupling": -6.12}, "static_screening_length_in_r²SCAN+rVV10_Å": 42.2, "formation_energy_eV_per_formula_unit": {"HSE06": -2.92, "r²SCAN+rVV10": -2.78, "rev-vdW-DF2": -2.68}}, "formation_energy_when_neutral_eV": {"from solid Br (Cmce) and α-S": {"HSE06": 1.75, "r²SCAN+rVV10": 1.72, "rev-vdW-DF2": 1.82}, "on the two limits": "They are lower bounds, since a guest's own compounds with the host's elements may form first, which can raise them by several eV.", "Mo-rich, with Br from solid Br (Cmce)": {"HSE06": 0.28, "r²SCAN+rVV10": 0.33, "rev-vdW-DF2": 0.48}, "S-rich, with Br from solid Br (Cmce)": {"HSE06": 1.75, "r²SCAN+rVV10": 1.72, "rev-vdW-DF2": 1.82}}, "charge_with_the_Fermi_level_at_mid_gap": {"HSE06": "+1", "screened hybrid": "+1", "r²SCAN+rVV10": "+1", "rev-vdW-DF2": "+1"}, "charges_stable_within_the_gap": {"HSE06": [1, 0], "screened hybrid": [1, 0, -1]}, "charge_transition_levels": [{"transition": "(+1/0)", "from_the_vacuum_eV": {"HSE06": -5.01, "screened hybrid": -5.02, "r²SCAN+rVV10": -5.04, "rev-vdW-DF2": -5.04, "r²SCAN+rVV10 with spin–orbit coupling": -5.04}, "above_the_valence_band_eV": {"HSE06": 1.36, "screened hybrid": 1.64, "r²SCAN+rVV10": 1.12, "rev-vdW-DF2": 1.12, "r²SCAN+rVV10 with spin–orbit coupling": 1.09}, "below_the_conduction_band_eV": {"HSE06": 0.86, "screened hybrid": 1.12, "r²SCAN+rVV10": 0.64, "rev-vdW-DF2": 0.6, "r²SCAN+rVV10 with spin–orbit coupling": 0.64}}, {"transition": "(0/-1)", "from_the_vacuum_eV": {"HSE06": -4.09, "screened hybrid": -4.11, "r²SCAN+rVV10": -4.17, "rev-vdW-DF2": -4.18, "r²SCAN+rVV10 with spin–orbit coupling": -4.17}, "above_the_valence_band_eV": {"HSE06": 2.29, "screened hybrid": 2.55, "r²SCAN+rVV10": 1.99, "rev-vdW-DF2": 1.98, "r²SCAN+rVV10 with spin–orbit coupling": 1.96}, "below_the_conduction_band_eV": {"HSE06": -0.06, "screened hybrid": 0.2, "r²SCAN+rVV10": -0.23, "rev-vdW-DF2": -0.25, "r²SCAN+rVV10 with spin–orbit coupling": -0.23}}], "agreement_of_the_methods": "HSE06, r²SCAN+rVV10 and rev-vdW-DF2 agree on the sign of the formation energy from the elements, and span 0.10 eV, or 5% of the largest. HSE06, screened hybrid, r²SCAN+rVV10 and rev-vdW-DF2 agree on its charge at mid-gap. From the vacuum, the 4 functionals' (+1/0) levels span 0.03 eV, or 1% of HSE06's gap. From the vacuum, the 4 functionals' (0/-1) levels span 0.09 eV, or 4% of HSE06's gap.", "states": [{"charge": 1, "method": "HSE06", "net_spin_μB": 0, "structure": "One Br lies 0.27 Å outwards from a site of S, with 3 Mo at 2.58 Å.", "Bader_charges_e": ["Br -0.35"], "one_electron_levels_in_the_gap_eV": {"HSE06": [], "r²SCAN+rVV10 with spin–orbit coupling": ["1.55 (×4): empty"]}, "charge_correction_eV": 0.79, "nearest_atoms": ["Br 0.00 0.00 1.87", "Mo 0.00 -1.86 0.08", "Mo 1.61 0.93 0.08", "Mo -1.61 0.93 0.08", "S 0.00 0.00 -1.41", "S -1.60 2.77 1.59", "S 1.60 -2.77 1.59", "S 3.20 0.00 1.59", "S 1.60 2.77 1.59", "S -3.20 0.00 1.59", "S -1.60 -2.77 1.59"]}, {"charge": 0, "method": "HSE06", "net_spin_μB": 1, "structure": "One Br lies 0.42 Å outwards and 0.13 Å sideways from a site of S, with 3 Mo at 2.61 (×2) and 2.89 Å.", "largest_moments_μB": ["Mo 0.68", "Br 0.11", "Mo 0.10", "Mo 0.10", "Mo -0.05", "Mo -0.05"], "Bader_charges_e": ["Br -0.41"], "one_electron_levels_in_the_gap_eV": {"HSE06": ["1.08: up, filled, 62% on Mo, 25% on S, 13% on Br"], "r²SCAN+rVV10 with spin–orbit coupling": ["1.21: filled", "1.66: empty"]}, "nearest_atoms": ["Br 0.00 0.00 2.01", "Mo 0.11 -1.78 0.10", "Mo -1.49 0.99 0.10", "Mo 1.76 1.01 -0.04", "S 0.11 0.06 -1.42", "S -1.49 -2.71 1.60", "S -3.09 0.06 1.60", "S 1.71 2.80 1.55", "S 3.29 0.08 1.55", "S -1.47 2.84 1.60", "S 1.72 -2.70 1.60"]}, {"charge": -1, "method": "HSE06", "net_spin_μB": 2, "structure": "One Br lies 0.60 Å outwards and 0.17 Å sideways from a site of S, with 3 Mo at 2.66 and 2.96 (×2) Å.", "largest_moments_μB": ["Mo 0.74", "Mo 0.74", "Mo 0.27", "Br 0.21", "Mo -0.09", "Mo -0.07", "Mo -0.07"], "Bader_charges_e": ["Br -0.48"], "one_electron_levels_in_the_gap_eV": {"HSE06": ["1.19: up, filled, 64% on Mo, 24% on S, 12% on Br", "1.31: up, filled, 60% on Mo, 24% on S, 16% on Br", "0.07: down, filled, 62% on Mo, 38% on S"], "r²SCAN+rVV10 with spin–orbit coupling": ["0.06: filled", "1.48 (×2): filled"]}, "charge_correction_eV": 0.76, "nearest_atoms": ["Br 0.00 0.00 2.18", "Mo 1.45 0.84 0.12", "Mo -0.16 -1.97 -0.03", "Mo -1.78 0.85 -0.03", "S -0.13 -0.08 -1.44", "S 3.06 -0.09 1.60", "S 1.45 2.70 1.60", "S -3.31 -0.09 1.55", "S -1.73 -2.82 1.55", "S -1.75 2.65 1.55", "S 1.42 -2.84 1.55"], "next_states_found": [{"higher_by_eV": {"HSE06": 0.06}, "net_spin_μB": 0, "structure": "One Br lies 0.64 Å outwards and 0.18 Å sideways from a site of S, with 3 Mo at 2.67 and 3.00 (×2) Å. Its moments are opposed (a broken-symmetry state), so this isn't a true gap between multiplets."}, {"higher_by_eV": {"HSE06": 0.19}, "net_spin_μB": 0, "structure": "One Br lies 0.63 Å outwards and 0.30 Å sideways from a site of S, with 3 Mo at 2.66 (×2) and 3.23 Å."}]}], "run_times": ["r²SCAN+rVV10 single point in our DFT code (48 atoms): 16 s on 4 vCPUs (AMD EPYC).", "r²SCAN+rVV10 rough relaxations of the search, up to eight in turn, in our DFT code, 18 runs (48 atoms): 22 to 6,660 s each on 4 vCPUs (AMD EPYC, Intel Xeon).", "relaxations with a learned potential, and not DFT (48 atoms): 15 s on one shared H100.", "relaxations with the learned potential PET-MAD, and not DFT (48 atoms): 71 s on 16 vCPUs (AMD EPYC).", "r²SCAN+rVV10 single point in our DFT code, 5 runs (108 atoms): 25 to 51 s each on 16 vCPUs (AMD EPYC).", "r²SCAN+rVV10 relaxation in our DFT code, 9 runs (108 atoms): 27 to 2,406 s each on 16 vCPUs (AMD EPYC, Intel Xeon).", "HSE06 single point in our DFT code (108 atoms): 13 s on one H200.", "HSE06 relaxation in our DFT code, 6 runs (108 atoms): 9 to 18 s each on one H200.", "HSE06 relaxation in our DFT code, 3 runs (108 atoms): 13 to 25 s each on one H100.", "HSE06 relaxation in our DFT code (108 atoms): 640 s on 16 vCPUs (AMD EPYC).", "HSE06 search for a lower electronic state in our DFT code, 3 runs (108 atoms): 26 to 33 s each on one H200.", "r²SCAN+rVV10 search for a lower electronic state in our DFT code, 4 runs (108 atoms): 124 to 1,142 s each on 16 vCPUs (AMD EPYC, Intel Xeon).", "screened hybrid single point in our DFT code (108 atoms): 22 s on one H200.", "screened hybrid single point with a search for a lower electronic state in our DFT code (108 atoms): 31 s on one H100.", "rev-vdW-DF2 single point in our DFT code (108 atoms): 21 s on 16 vCPUs (AMD EPYC).", "rev-vdW-DF2 relaxation with a search for a lower electronic state in our DFT code, 3 runs (108 atoms): 34 to 105 s each on 16 vCPUs (AMD EPYC).", "r²SCAN+rVV10 spin–orbit single point in our DFT code (108 atoms): 10 s on one H200.", "r²SCAN+rVV10 spin–orbit single point with a search for a lower electronic state in our DFT code, 3 runs (108 atoms): 13 to 37 s each on one H200.", "screened hybrid single point with a search for a lower electronic state in our DFT code, 2 runs (108 atoms): 65 to 71 s each on one H200."]}